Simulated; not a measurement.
{"material": "Mg₂La on InGaP₂(001)", "family": "metallic compounds on III–V and II–VI semiconductors", "design": {"semiconductor": "InGaP2", "face": "(001)", "contact": "Mg2La"}, "name": "Mg₂La on InGaP₂(001)", "semiconductor": "InGaP2", "semiconductor_face": "(001)", "contact": "Mg2La", "contact_structure": "relaxed from COD 2206344", "contact_space_group": "Fd-3m", "spin": "none, so any magnetic order is left out", "terminating_element": null, "segregated_element": null, "method": "Periodic cells of alternating semiconductor and contact, each with two interfaces and its own orientation of the contact, which takes the strain. The learned potential PET-MAD chose each cell's endings and arrangement. Our DFT code then relaxed all but the semiconductor's middle in r²SCAN (PAW, 480 eV). A barrier joins r²SCAN's Fermi level to the bulk's HSE06 band edges through the electrostatic potential in that middle, with spin–orbit coupling in the valence edge. It and the interface energy are means of the cell's two interfaces. The interface energy is against the bulk semiconductor and the strained contact, whose strain energy is the learned potential's, at the chemical potentials given, which are in the middle of any range that is left free, and against the pure element for any added atoms. That with no reservoir has each cell at the potentials that favour it least, of those that the two crystals allow with the difference between the two mixed elements held as given. A relaxation has settled once its forces are under 0.12 eV/Å and the next step promises under 0.03 eV, or once they are under 0.35 eV/Å and two steps have gained under 0.03 eV.", "check_against_measurements": {"summary": "This method failed its comparison with measurements on such contacts. Against 47 published barriers of cleanly laid contacts on III–V crystals, nearly all pure metals and two on an antimony-covered face, it was 0.30 eV off (root mean square), and 0.19 eV too low on average. The difference between two contacts on one crystal was 0.22 eV off, which is worse than the 0.17 eV of predicting none, though the difference between two semiconductors under one metal did beat that. These compounds, the ordered alloys and interface energies are unchecked. So these values are this method's, and aren't known to be a real contact's.", "properties": {}}, "notes": ["every interface is clean and at 0 K; the search lets the outer 3 to 4 Å of each crystal mix, which for a reactive metal can take up most or all of the contact, as that may be only 11 Å thick", "the search is short and can miss the lowest arrangement, and the barriers have no image lowering or band bending", "the k-mesh is shifted to leave out the zone's centre, so states at a band's very edge aren't sampled; a negative barrier means that the Fermi level lies in the band, and its size is rough", "VASP supplied the band edges' small steps from the k-mesh to the true extrema, and the spin–orbit shift", "the two mixed elements' chemical potentials differ as the energies of formation of InP and GaP do, or as nearly as the contact allows", "InGaP₂ is an ordered crystal, which stands for the alloy with equal parts"], "caution": "Some of these results are doubtful; see the notes after them.", "electron_barrier_eV": 0.45, "hole_barrier_eV": 1.28, "hse06_band_gap_eV": 1.73, "interface_energy_J_per_m2": -1.52, "interface_energy_with_no_reservoir_J_per_m2": -1.29, "values_are": "means over the cells", "cells_without_a_result": 0, "barrier_standard_error_eV": 0.27, "barrier_standard_error_is": "from the difference between a cell's two interfaces", "chemical_potentials_against_the_elements_eV": {"In": -0.35, "Ga": -0.64, "P": -0.35, "Mg": -0.12, "La": -0.23}, "cells": [{"contact_face": "(100)", "contact_strains_percent": [1.8, 1.8], "area_angstrom2": 80.1, "formula": "Ga19In20La16Mg25P43", "electron_barrier_eV": 0.45, "hole_barrier_eV": 1.28, "interface_energy_J_per_m2": -1.52, "rough_electron_barriers_at_the_semiconductors_upper_and_lower_faces_from_the_field_in_its_middle_eV": [0.72, 0.19], "depth_of_the_deepest_atom_whose_bonding_differs_from_the_bulks_angstrom": 4.5, "k_mesh": [4, 4, 1], "largest_force_eV_per_angstrom": 0.116, "relaxation_settled": true, "thickest_mixed_layer_angstrom": 5.5, "contact_atoms": 41, "contact_atoms_over_3.6_angstrom_from_the_semiconductors": 10, "structure_from_the_learned_potential": {"lattice_angstrom": [[4.002, 8.004, 0.0], [-8.004, 4.002, 0.0], [0.412, -1.362, 37.138]], "species": ["Mg", "Mg", "Mg", "Mg", "P", "P", "La", "La", "Mg", "Mg", "Mg", "In", "P", "La", "P", "In", "In", "In", "Mg", "La", "La", "In", "Mg", "P", "P", "P", "P", "P", "Ga", "Ga", "Ga", "Ga", "Ga", "P", "P", "P", "P", "P", "In", "In", "In", "In", "In", "P", "P", "P", "P", "P", "Ga", "Ga", "Ga", "Ga", "Ga", "P", "P", "P", "P", "P", "In", "In", "In", "In", "In", "P", "P", "P", "P", "P", "Ga", "Ga", "Ga", "Ga", "Ga", "P", "P", "P", "P", "P", "In", "In", "In", "In", "In", "P", "P", "P", "Ga", "P", "Mg", "La", "La", "Ga", "Ga", "P", "La", "P", "Mg", "Ga", "P", "Mg", "Mg", "P", "P", "La", "La", "Mg", "Mg", "Mg", "Mg", "La", "La", "Mg", "Mg", "Mg", "Mg", "La", "La", "Mg", "Mg", "Mg", "Mg", "La", "La"], "cartesian_positions_angstrom": [[-3.083, 6.523, -15.584], [3.223, 8.488, -15.419], [-1.872, 3.446, -15.263], [-3.814, 9.393, -15.198], [-5.307, 7.529, -14.216], [-1.664, 8.107, -13.946], [0.765, 5.902, -13.913], [-5.326, 3.35, -13.838], [-2.334, 1.54, -12.905], [-2.681, 5.507, -12.974], [-7.024, 6.107, -12.909], [3.578, 7.419, -12.792], [-0.931, 3.752, -12.53], [-3.843, 8.367, -11.716], [-4.818, 5.158, -11.594], [-0.522, 9.67, -11.094], [-0.945, 6.933, -11.186], [1.044, 4.849, -10.844], [-2.615, 11.474, -10.51], [-2.362, 4.14, -9.855], [1.963, 7.839, -9.673], [-5.895, 6.504, -9.619], [-1.972, 8.216, -8.764], [-3.989, 9.944, -8.607], [-0.087, 5.967, -8.476], [0.027, 9.99, -8.409], [-0.131, 1.924, -8.548], [-3.844, 6.141, -8.231], [-4.043, 4.008, -6.994], [-4.111, 8.116, -6.937], [0.102, -0.062, -7.158], [-0.039, 3.968, -7.104], [0.091, 7.972, -6.928], [-6.023, 3.999, -5.732], [1.911, 4.013, -5.715], [2.112, 7.979, -5.747], [-2.007, 3.99, -5.736], [-1.992, 8.029, -5.722], [-2.001, 10.005, -4.164], [-6.003, 6.003, -4.164], [2.001, 6.003, -4.164], [-2.001, 2.001, -4.164], [-2.001, 6.003, -4.164], [0.0, 10.005, -2.616], [-4.002, 6.003, -2.616], [-4.002, 10.005, -2.616], [0.0, 2.001, -2.616], [0.0, 6.003, -2.616], [-4.002, 4.002, -1.308], [-4.002, 8.004, -1.308], [0.0, 0.0, -1.308], [0.0, 4.002, -1.308], [0.0, 8.004, -1.308], [-6.003, 4.002, 0.0], [2.001, 4.002, 0.0], [2.001, 8.004, 0.0], [-2.001, 4.002, 0.0], [-2.001, 8.004, 0.0], [-2.001, 10.005, 1.549], [-6.003, 6.003, 1.549], [2.001, 6.003, 1.549], [-2.001, 2.001, 1.549], [-2.001, 6.003, 1.549], [0.0, 10.005, 3.098], [-4.002, 6.003, 3.098], [-4.002, 10.005, 3.098], [0.0, 2.001, 3.098], [0.0, 6.003, 3.098], [-4.002, 4.002, 4.406], [-4.002, 8.004, 4.406], [0.0, 0.0, 4.406], [0.0, 4.002, 4.406], [0.0, 8.004, 4.406], [-6.015, 3.987, 5.67], [2.021, 3.913, 5.794], [1.992, 8.039, 5.688], [-2.007, 4.06, 5.719], [-1.984, 8.01, 5.756], [-1.444, 2.052, 7.143], [2.121, 6.042, 7.188], [-1.75, 6.046, 7.314], [-6.502, 5.835, 7.354], [-1.898, 10.03, 7.281], [-3.616, 2.387, 8.743], [0.196, 5.925, 8.944], [-3.831, 10.137, 8.933], [-4.966, 4.569, 9.27], [-3.164, 6.1, 9.709], [-1.56, 3.985, 9.819], [-5.573, 7.935, 9.884], [2.553, 8.287, 10.167], [-2.373, 11.14, 10.915], [-4.008, 2.436, 11.094], [0.161, 2.636, 11.29], [-1.141, 7.04, 11.635], [1.717, 5.997, 11.801], [-3.946, 5.091, 11.99], [-6.693, 5.071, 12.732], [0.853, 8.793, 12.616], [-1.506, 2.501, 13.129], [-4.299, 10.65, 13.129], [-3.282, 8.312, 13.752], [-2.017, 4.929, 13.772], [1.184, 4.222, 13.781], [-1.108, 10.547, 13.914], [-4.27, 6.047, 15.05], [1.574, 8.03, 15.194], [-1.477, 7.033, 15.29], [0.405, 0.972, 15.355], [-1.933, 3.66, 16.439], [-3.912, 9.428, 16.409], [-5.414, 4.022, 17.313], [0.595, 6.038, 17.407], [1.596, 3.027, 17.329], [-0.394, 9.034, 17.392], [-2.94, 6.561, 18.445], [-0.946, 0.531, 18.547], [-2.418, 9.938, 19.651], [-0.426, 4.016, 19.652], [2.571, 5.017, 19.644], [-3.455, 2.994, 19.625], [0.091, 7.481, 20.737], [-5.99, 5.462, 20.491]]}, "structure_relaxed_in_r2scan": {"lattice_angstrom": [[4.002, 8.004, 0.0], [-8.004, 4.002, 0.0], [0.386, -1.355, 37.283]], "species": ["Mg", "Mg", "Mg", "Mg", "P", "P", "La", "La", "Mg", "Mg", "Mg", "In", "P", "La", "P", "In", "In", "In", "Mg", "La", "La", "In", "Mg", "P", "P", "P", "P", "P", "Ga", "Ga", "Ga", "Ga", "Ga", "P", "P", "P", "P", "P", "In", "In", "In", "In", "In", "P", "P", "P", "P", "P", "Ga", "Ga", "Ga", "Ga", "Ga", "P", "P", "P", "P", "P", "In", "In", "In", "In", "In", "P", "P", "P", "P", "P", "Ga", "Ga", "Ga", "Ga", "Ga", "P", "P", "P", "P", "P", "In", "In", "In", "In", "In", "P", "P", "P", "Ga", "P", "Mg", "La", "La", "Ga", "Ga", "P", "La", "P", "Mg", "Ga", "P", "Mg", "Mg", "P", "P", "La", "La", "Mg", "Mg", "Mg", "Mg", "La", "La", "Mg", "Mg", "Mg", "Mg", "La", "La", "Mg", "Mg", "Mg", "Mg", "La", "La"], "cartesian_positions_angstrom": [[-3.041, 6.538, -15.602], [3.262, 8.477, -15.474], [-1.822, 3.491, -15.3], [-3.818, 9.417, -15.27], [-5.296, 7.572, -14.258], [-1.607, 8.168, -13.959], [0.731, 5.884, -13.966], [-5.322, 3.336, -13.844], [-2.349, 1.534, -12.988], [-2.684, 5.446, -13.016], [-7.023, 6.114, -13.018], [3.535, 7.396, -12.795], [-0.937, 3.691, -12.529], [-3.859, 8.316, -11.8], [-4.882, 5.168, -11.599], [-0.511, 9.632, -11.117], [-0.97, 6.898, -11.173], [1.055, 4.815, -10.932], [-2.591, 11.407, -10.497], [-2.427, 4.147, -9.948], [1.979, 7.838, -9.702], [-5.912, 6.528, -9.596], [-1.972, 8.221, -8.781], [-3.993, 9.948, -8.57], [-0.08, 6.013, -8.469], [0.04, 9.964, -8.394], [-0.143, 1.936, -8.518], [-3.844, 6.12, -8.218], [-4.02, 3.99, -6.984], [-4.111, 8.098, -6.936], [0.099, -0.054, -7.134], [-0.051, 3.986, -7.122], [0.079, 7.966, -6.913], [-6.008, 4.0, -5.724], [1.902, 4.009, -5.714], [2.103, 7.985, -5.72], [-2.0, 3.99, -5.718], [-2.005, 8.031, -5.697], [-2.001, 10.005, -4.164], [-6.003, 6.003, -4.164], [2.001, 6.003, -4.164], [-2.001, 2.001, -4.164], [-2.001, 6.003, -4.164], [0.0, 10.005, -2.616], [-4.002, 6.003, -2.616], [-4.002, 10.005, -2.616], [0.0, 2.001, -2.616], [0.0, 6.003, -2.616], [-4.002, 4.002, -1.308], [-4.002, 8.004, -1.308], [0.0, 0.0, -1.308], [0.0, 4.002, -1.308], [0.0, 8.004, -1.308], [-6.003, 4.002, 0.0], [2.001, 4.002, 0.0], [2.001, 8.004, 0.0], [-2.001, 4.002, 0.0], [-2.001, 8.004, 0.0], [-2.001, 10.005, 1.549], [-6.003, 6.003, 1.549], [2.001, 6.003, 1.549], [-2.001, 2.001, 1.549], [-2.001, 6.003, 1.549], [0.0, 10.005, 3.098], [-4.002, 6.003, 3.098], [-4.002, 10.005, 3.098], [0.0, 2.001, 3.098], [0.0, 6.003, 3.098], [-4.002, 4.002, 4.406], [-4.002, 8.004, 4.406], [0.0, 0.0, 4.406], [0.0, 4.002, 4.406], [0.0, 8.004, 4.406], [-6.014, 3.975, 5.664], [2.013, 3.923, 5.763], [2.001, 8.033, 5.689], [-2.003, 4.061, 5.708], [-1.988, 8.01, 5.739], [-1.438, 2.053, 7.145], [2.116, 6.024, 7.204], [-1.767, 6.057, 7.318], [-6.5, 5.853, 7.32], [-1.88, 10.014, 7.289], [-3.613, 2.358, 8.732], [0.178, 5.944, 8.954], [-3.823, 10.1, 8.913], [-5.022, 4.573, 9.233], [-3.181, 6.072, 9.697], [-1.566, 3.996, 9.766], [-5.562, 7.888, 9.916], [2.522, 8.26, 10.155], [-2.358, 11.146, 10.877], [-3.986, 2.432, 11.098], [0.091, 2.66, 11.255], [-1.107, 7.024, 11.638], [1.754, 5.97, 11.763], [-3.961, 5.091, 11.978], [-6.737, 5.082, 12.668], [0.847, 8.794, 12.641], [-1.52, 2.515, 13.145], [-4.312, 10.686, 13.144], [-3.239, 8.36, 13.751], [-2.03, 4.964, 13.755], [1.184, 4.208, 13.764], [-1.079, 10.531, 13.943], [-4.258, 6.055, 15.125], [1.539, 8.075, 15.18], [-1.457, 7.06, 15.294], [0.44, 0.972, 15.316], [-1.92, 3.688, 16.419], [-3.935, 9.399, 16.379], [-5.427, 4.011, 17.351], [0.61, 6.049, 17.414], [1.569, 3.043, 17.351], [-0.405, 9.046, 17.42], [-2.949, 6.544, 18.476], [-0.911, 0.558, 18.576], [-2.397, 9.954, 19.705], [-0.433, 4.048, 19.706], [2.563, 5.072, 19.694], [-3.461, 2.995, 19.701], [0.106, 7.474, 20.837], [-5.998, 5.515, 20.58]]}}], "notes_on_the_results": {"notes": ["in cell 1 the two interfaces together are rich in the semiconductor's anions, as the search could choose among a face's endings and add atoms; a real contact with fewer to draw on could have another barrier", "in its cell the two crystals have mixed, so the interface isn't abrupt: the barrier there is that of the mixed layer found, and not of the contact's own crystal and face, and the interface energy includes the heat of that reaction, as far as this thin cell and short search let it go", "the search could add or remove atoms at the chemical potentials given, as if from a reservoir, and the interface energy includes what that gained; had the two crystals been their only source, with pure elements left over or the alloy's proportions shifted, the same cells would give −1.29 J/m², or less if those elements reacted in turn", "along (001) this ordered alloy is a stack of pure planes, and the search tried only three of each face's four endings, so which parent compound's layer meets the contact, and a surplus of up to a plane, may come from that limit or from only a slight preference"]}, "run_times": ["structure search with the learned potential PET-MAD (123 atoms): 565 s on 16 vCPUs (AMD EPYC).", "r²SCAN relaxation in our DFT code (123 atoms): 84 s on 16 vCPUs (AMD EPYC).", "r²SCAN single point in our DFT code (123 atoms): 1,146 s on 16 vCPUs (Intel Xeon)."]}